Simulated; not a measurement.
{"formula": "FeP3O11", "space_group": "C2/c", "property": "effective masses", "method": {"name": "r²SCAN+U without spin–orbit coupling or phonons, as the bare bands' conductivity masses, averaged over each edge's carriers at 300 K", "program": "The DFT code and BoltzTraP2 26.3.1"}, "notes": ["A carrier's mass is the harmonic mean over directions.", "The distance to the next band is the least at one k-point, among the states within 0.1 eV of the edge.", "The moments are held in their order, which a real crystal may have lost at 300 K. Another order, even of nearly the same energy, can halve or double a heavy mass.", "Values are capped at 50 mₑ. A heavier mass is only rough, and the interpolation's noise can make it far too light.", "These masses can depend strongly on the U, and with the same U two codes differed by a quarter in one of our tests. Real carriers in such a crystal may hop as small polarons, which are left out.", "Coordinates of k are in the reciprocal axes of the conventional cell.", "The remaining notes are on the crystal's structure and ground state.", "In our tests on oxides, the gap in r²SCAN with a U missed measured ones by 0.5 eV on average, and was about as often too wide as too narrow.", "r²SCAN+U can choose the wrong magnetic order, or give one to a crystal that really has none."], "caution": "Some of these results are doubtful; see the notes after them.", "structure": {"cell": {"a": 12.138, "b": 7.691, "c": 9.077, "beta": 108.86}, "sites": [["Fe", "4c", 0.25, 0.25, 0], ["P", "4e", 0, 0.6806, 0.25], ["P", "8f", 0.1651, 0.4097, 0.2941], ["O", "4e", 0, 0.1815, 0.25], ["O", "8f", 0.0775, 0.4506, 0.686], ["O", "8f", 0.0781, 0.2224, 0.8858], ["O", "8f", 0.083, 0.29, 0.3632], ["O", "8f", 0.2179, 0.3085, 0.1955], ["O", "8f", 0.241, 0.5023, 0.9379]], "relaxed_in": "r²SCAN+U (U = 2.5 eV on Fe)", "starting_structure": "a calculated one from the Alexandria database"}, "values": {"electron_mass_mₑ": "over 50", "electron_masses_by_direction_mₑ": {"along a": "over 50", "along b": "over 50", "normal to the ab plane": "over 50"}, "electron_density_of_states_mass_mₑ": 38, "effective_density_of_conduction_states_at_300_K_per_cm3": 5.8e+21, "conduction_bottom_at": "zone-boundary point k = (1, 0, −0.5)", "distance_to_the_next_conduction_band_of_its_spin_eV": 0.0, "hole_mass_mₑ": 23, "hole_masses_by_direction_mₑ": {"at 9° from a": 12, "along b": 29, "at 9° from the normal to the ab plane": "over 50"}, "hole_density_of_states_mass_mₑ": 15, "effective_density_of_valence_states_at_300_K_per_cm3": 1.5e+21, "valence_top_at": "zone-boundary point k = (0.5, 0.5, −0.5)", "distance_to_the_next_valence_band_of_its_spin_eV": 0.0}, "ground_state": {"method": "r²SCAN+U", "program": "dft", "energy_above_hull_meV_per_atom": 129, "magnetic_order": "antiferromagnetic"}, "notes_on_the_results": {"notes": ["The conduction band comes within 0.02 eV of its bottom at the zone-boundary point k = (0.5, 0.5, −0.5) too.", "Electrons, whose edge lies at the zone-boundary point k = (1, 0, −0.5): 110 mₑ along a, 240 along b and 1800 normal to the ab plane, with a harmonic mean of 220. Their band comes within 0.02 eV of that edge at the zone-boundary point k = (0.5, 0.5, −0.5), where the gap counts as direct. Their density-of-states mass, with all bands and valleys, is 37.5 mₑ. At the edge's own wavevector, the next band of its spin lies 0.02 eV higher. Among the states within 0.1 eV of the edge, that vertical distance falls to zero.", "Holes, whose edge lies at the zone-boundary point k = (0.5, 0.5, −0.5): 12.3 mₑ at 9° from a, 29.4 along b and 71 at 9° from the normal to the ab plane, with a harmonic mean of 23.1. Their density-of-states mass, with all bands and valleys, is 15.3 mₑ. At the edge's own wavevector, the next band of its spin lies 0.07 eV lower. Among the states within 0.1 eV of the edge, that vertical distance falls to zero."], "on_the_method": {"known_error": "We have no test on magnets or on bands as narrow as its electrons' and holes', whose masses depend strongly on the functional and the U, and whose real carriers often hop as small polarons."}}, "run_times": {"this_property": ["r²SCAN+U single point with band energies, 4 runs (30 atoms, 108 k-points, spin-polarised): from 55 s (bands at 74 k-points) to 94 s (bands at 320 k-points) on 16 vCPUs (AMD EPYC), summing to 5.5 min.", "BoltzTraP2, band interpolation and Boltzmann transport (30 atoms, 10 bands, 338 irreducible k-points): 4 s on 4 vCPUs (AMD EPYC).", "Together these used 87 vCPU-minutes."]}}